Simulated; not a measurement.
{"formula": "Ba4CaIr3O12", "space_group": "C2/m", "property": "Mössbauer parameters", "of": {"nucleus": "193Ir"}, "method": {"name": "r²SCAN", "program": "dft", "known_error": "These runs use the DFT code's usual PAW data, as the ground state did."}, "notes": ["The hyperfine field rests on the calculated magnetic order, leaves out its orbital and dipolar parts, which can be as large, and isn't given as a value. It has hardly been tested at this nucleus, and may be several times off.", "Spin–orbit coupling is left out, which can move the gradients at and beside Ir. In our tests it moved some heavy elements' by next to nothing, and Bi's in Bi₂Se₃ by over half.", "The gradients are those of the magnetic state, whose order, uneven filling of the orbitals or slight distortion can give a site a gradient or an asymmetry that the structure's symmetry forbids.", "The gradient at Ir depends on how its open d shell is filled, which spin–orbit coupling, left out here, can change. In our tests on four salts of Fe with nearly degenerate d orbitals, the splittings were mostly 1.6 to 3 times too large.", "The remaining notes are on the crystal's structure and ground state.", "Without a U, r²SCAN can turn an insulating oxide or halide with moments into a metal.", "The magnetic orders were compared without spin–orbit coupling, which is strong on Ir, and can change which is lowest.", "r²SCAN can give a metal moments that are too large, or that the real one lacks, and can choose the wrong order."], "values": {"sites": {"Ir1": {"isomer_shift_mm_per_s": -0.83, "quadrupole_splitting_mm_per_s": 4.02, "Vzz_1e21_V_per_m2": 26.0, "asymmetry": 0.1, "Vzz_axis": "at 50° to its shortest bond (to O)", "contact_hyperfine_field_T": null}, "Ir2": {"isomer_shift_mm_per_s": 0.09, "quadrupole_splitting_mm_per_s": 1.24, "Vzz_1e21_V_per_m2": 8.04, "asymmetry": 0.09, "Vzz_axis": "at 47° to its shortest bond (to O)", "contact_hyperfine_field_T": null}}, "mean_isomer_shift_mm_per_s": -0.22}, "structure": {"cell": {"a": 10.231, "b": 5.866, "c": 10.557, "beta": 111.73}, "sites": [["Ba", "4i", 0.1289, 0, 0.3817], ["Ba", "4i", 0.2827, 0, 0.8655], ["Ca", "2a", 0, 0, 0], ["Ir", "2d", 0, 0.5, 0.5], ["Ir", "4i", 0.4252, 0, 0.2412], ["O", "4i", 0.2351, 0, 0.1123], ["O", "4i", 0.3761, 0, 0.6113], ["O", "8j", 0.0228, 0.2665, 0.8573], ["O", "8j", 0.1192, 0.2683, 0.6364]], "relaxed_in": "r²SCAN", "starting_structure": "a guess, made by putting other elements into another crystal's structure, and relaxing or resizing it with learned potentials"}, "ground_state": {"method": "r²SCAN", "program": "dft", "energy_above_hull_meV_per_atom": 2, "magnetic_order": "antiferromagnetic"}, "notes_on_the_results": {"notes": ["The parameters are for atoms at rest. Velocities are for the γ ray of 73 keV. The splitting has the sign of eQVzz, for the ground level's tabulated quadrupole moment Q of +751 mb (Stone, IAEA, INDC(NDS)-0833, 2021). A site's number counts its element's sites in the structure's order.", "At Ir1 the calculation gives a contact hyperfine field of zero.", "At Ir2 the calculation gives a contact hyperfine field of size 47.7 T.", "By Löwdin's projections in the DFT code, Ir1's d orbitals hold 7.10 electrons, and dxy + dx²−y² − (dxz + dyz)/2 − dz² is +0.43, with z along the axis of Vzz; Ir2's d orbitals hold 6.82 electrons, and dxy + dx²−y² − (dxz + dyz)/2 − dz² is +0.12, with z along the axis of Vzz. These counts move charge from anions to cations, so they compare only between sites with like neighbours, and to about 0.03 electron. A positive imbalance makes Vzz more positive, but uneven p orbitals, which aren't counted, often outweigh it.", "The isomer shift is against Ir metal, from the density at the nucleus by a straight line that is fitted to the measured shifts of 7 sites. So few sites make the known error itself unsure, and five of them are complex ions, which we calculated in salts of our own choice."]}, "run_times": {"this_property": ["r²SCAN single point with electric field gradients (40 atoms, 192 k-points, spin-polarised): 1.7 min on 16 vCPUs (Intel Xeon).", "r²SCAN single point with electric field gradients on a coarser k-mesh as a check (40 atoms, 98 k-points, spin-polarised): 2.7 min on 16 vCPUs (Intel Xeon).", "r²SCAN single point (40 atoms, 200 k-points, spin-polarised): 3.5 min on 16 vCPUs (AMD EPYC).", "Together these used 2.1 vCPU-hours."]}}